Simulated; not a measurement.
{"formula": "Hf2CoB2", "space_group": "P4/mbm", "property": "plasma frequency and Fermi velocity", "method": {"name": "r²SCAN", "program": "The DFT code and BoltzTraP2 26.3.1", "known_error": "In our tests on 28 metals, its plasma frequencies missed the measured ones by 13% in the median and were mostly too high, most of all in the magnets Fe and FeSn, at 1.7 and 2.6 times the measured."}, "notes": ["BoltzTraP2 interpolated the bands from 165 irreducible k-points. The sums over the Fermi surface are at 300 K, without spin–orbit coupling. The plasma frequency is Drude's, unscreened. All electrons are taken to have one mean free path λ, which isn't calculated. Correlations that make electrons heavier are left out.", "These are the figures of the magnetic order that is given, and can change much with that order.", "The remaining notes are on the crystal's structure and ground state.", "r²SCAN puts the magnetic metals Cr, Fe and Co too low in energy beside many of their compounds, so one that has been made can seem unstable, most of all where that element is among its competing phases.", "r²SCAN can give a metal moments that are too large, or that the real one lacks, and can choose the wrong order."], "structure": {"cell": {"a": 6.087, "c": 3.356}, "sites": [["Hf", "4g", 0.1831, 0.6831, 0], ["Co", "2b", 0, 0, 0.5], ["B", "4h", 0.3973, 0.8973, 0.5]], "relaxed_in": "r²SCAN", "starting_structure": "a calculated one from the Alexandria database"}, "values": {"plasma_frequency_eV": 3.25, "rms_fermi_velocity_1e5_m_per_s": 4.03, "resistivity_times_mean_free_path_1e-16_ohm_m2": 20.5, "lowest_plasma_frequency_eV": 3.2, "highest_plasma_frequency_eV": 3.35, "resistivity_times_mean_free_path_along_best_axis_1e-16_ohm_m2": 17.1, "resistivity_times_mean_free_path_along_worst_axis_1e-16_ohm_m2": 22.7, "spin_polarisation_of_current_percent": 51}, "ground_state": {"method": "r²SCAN", "program": "dft", "energy_above_hull_meV_per_atom": 79, "magnetic_order": "ferromagnetic"}, "notes_on_the_results": {"notes": ["The plasma frequency is 3.20 eV in the ab plane and 3.35 along c, with a root mean square of 3.25.", "The resistivity times λ is 22.7 × 10⁻¹⁶ Ω m² in the ab plane and 17.1 along c, with a harmonic mean of 20.5.", "The mean plasma frequency is 2.82 eV for the majority spin and 1.61 eV for the minority spin, which add in squares. In these sums the two spins have 0.22 and 0.09 states per eV and atom, with root-mean-square velocities of 4.15 and 3.72 × 10⁵ m/s. With one relaxation time, the current's spin polarisation is 51%, in favour of the majority spin."]}, "run_times": {"this_property": ["r²SCAN single point with band energies, 3 runs (10 atoms, 784 k-points, spin-polarised): from 19 s (bands at 74 k-points) to 36 s (bands at 320 k-points) on 16 vCPUs (Intel Xeon), summing to 91 s.", "BoltzTraP2, band interpolation and Boltzmann transport, 2 runs (10 atoms, 12 bands): 8 s (165 irreducible k-points) and 9 s (74 irreducible k-points) on 4 vCPUs (Intel Xeon).", "Together these used 25 vCPU-minutes."]}}